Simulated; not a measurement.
{"formula": "ScMn6P4", "space_group": "P-6m2", "property": "orbital make-up of the electronic states", "method": {"name": "r²SCAN, with Löwdin's projections of the states", "program": "our DFT code", "known_error": "In our tests on 61 crystals, our DFT code and VASP agreed within 0.05 eV on a centre and 1 point on a share nine times in ten, but another choice of orbitals often changes a share by 10 to 60% of itself, and typically moves a centre by 0.1 eV, or by 0.3 for an early metal's d and 0.7 for a metal's p."}, "notes": ["Our DFT code projects the states on free atoms' orbitals, made orthogonal by Löwdin's method, and our own script averages over energy, so counts and shares are approximate.", "A shell's centre is the mean energy of the middle 80% of its filled states, over all its element's atoms, and its marks are the means around their 10% and 90% points. Its count includes its share of the bonds, so a formally empty shell has one too.", "Energies are from the Fermi level, and states are counted down to −12 eV, or −17 for Sc 3d and P 3p. A shell may have gaps between its marks, so its centre is a mean and needn't be a level. Weight in a distant band can pull a mark far out, and the centre too.", "Densities of states are of both spins, and are converged to about 5%, except beside narrow peaks and in dips. Those at the Fermi level are averaged over about 0.1 eV, so beside a steep edge they take in its tail.", "The rest of the states lies in shells that aren't named, such as most elements' outer s, or in no orbital, as between the atoms. Most metals' empty p shells aren't projected on, so their neighbours' counts and shares take in part of that weight.", "The d shell of Sc is wide enough to take in part of the neighbours' states, so its weight in the filled states and at the Fermi level can be too high.", "The remaining notes are on the crystal's structure and ground state.", "r²SCAN can give a metal moments that are too large, or that the real one lacks, and can choose the wrong order."], "caution": "The crystal's structure or ground state is in some doubt; see the notes after the results.", "structure": {"cell": {"a": 6.955, "c": 3.415}, "sites": [["Sc", "1a", 0, 0, 0], ["Mn", "3j", 0.5341, 0.4659, 0], ["Mn", "3k", 0.203, 0.797, 0.5], ["P", "1c", "1/3", "2/3", 0], ["P", "3k", 0.8215, 0.1785, 0.5]], "relaxed_in": "r²SCAN", "starting_structure": "a calculated one, made by putting other elements into a structure from the Materials Project or the Crystallography Open Database and relaxing it with the learned potential PET-OMat"}, "values": {"filled_shells": {"Sc 3d": {"electrons_per_atom": 2.0, "centre_eV": -2.9, "lower_mark_eV": -8.2, "upper_mark_eV": -0.5}, "Mn 3d": {"electrons_per_atom": 5.9, "centre_eV": -2.54, "lower_mark_eV": -5.2, "upper_mark_eV": -0.7}, "P 3p": {"electrons_per_atom": 3.9, "centre_eV": -4.91, "lower_mark_eV": -7.0, "upper_mark_eV": -2.2}}, "states_at_the_fermi_level_per_eV_per_atom": 0.41, "mean_states_per_eV_per_atom_in_ranges_from_the_fermi_level": {"−1.5 to 0 eV": 0.67, "−0.3 to 0 eV": 0.45, "0 to 0.3 eV": 0.41, "0 to 1.5 eV": 0.62}, "shares_at_the_fermi_level_percent": {"Mn 3d": 71, "P 3p": 11, "Sc 3d": 10, "the rest": 9}, "states_at_the_fermi_level_per_eV_per_atom_of_its_element": {"Sc 3d": 0.43, "Mn 3d": 0.53, "P 3p": 0.12}}, "ground_state": {"method": "r²SCAN", "program": "our DFT code", "energy_above_hull_meV_per_atom": 24, "magnetic_order": "antiferromagnetic"}, "notes_on_the_results": {"notes": ["Within 1.5 eV of the Fermi level the density of states, per eV and atom and averaged over about 0.1 eV, is highest (0.88) at the lower end of that range. Within 1.5 eV of the Fermi level it is lowest (0.35) at +0.10 eV.", "The remaining notes are on the crystal's structure and ground state.", "A non-collinear magnetic order, of which none was calculated, is likely to be lower.", "In its magnetic order, a distortion strains the crystal by up to 0.3% and shifts atoms by up to 0.03 Å, which is averaged out in the structure that is given."]}, "run_times": {"this_property": ["Our DFT code, r²SCAN single point with density of states (22 atoms, 150 k-points, 1,140-point k-mesh for the density of states, spin-polarised): 5.7 min on 16 vCPUs (AMD EPYC)."]}}